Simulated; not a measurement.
{"formula": "NaGaBr3", "space_group": "P2_1/m", "property": "band gap", "method": {"name": "HSE06, without phonons or spin–orbit coupling, but for the values that name the coupling", "program": "dft"}, "notes": ["Coordinates of k are in the reciprocal axes of the conventional cell."], "structure": {"cell": {"a": 6.67, "b": 10.898, "c": 8.281, "beta": 90.97}, "sites": [["Na", "2a", 0, 0, 0], ["Na", "2d", 0.5, 0, 0.5], ["Ga", "2e", 0.0321, 0.25, 0.5355], ["Ga", "2e", 0.148, 0.25, 0.2604], ["Br", "2e", 0.6778, 0.25, 0.5756], ["Br", "2e", 0.8716, 0.25, 0.0699], ["Br", "4f", 0.1582, 0.0758, 0.6849], ["Br", "4f", 0.3516, 0.0797, 0.1814]], "relaxed_in": "r²SCAN+rVV10", "starting_structure": "a guess, made by putting other elements into another crystal's structure, and relaxing or resizing it with learned potentials"}, "values": {"band_gap_eV": 4.2, "gap_type": "direct", "valence_top_at": "zone-boundary point k = (0, 0, 0.5)", "conduction_bottom_at": "zone-boundary point k = (0, 0, 0.5)", "least_direct_gap_eV": 4.2, "band_gap_with_spin_orbit_eV": 4.17}, "ground_state": {"method": "r²SCAN+rVV10", "program": "dft", "energy_above_hull_meV_per_atom": 0, "band_gap_eV": 3.59, "magnetic_order": "none"}, "notes_on_the_results": {"notes": ["The valence bands are as high at a point near k = (0.13, 0, −0.43), to within 0.01 eV.", "The gap with spin–orbit coupling is HSE06's, less the 0.03 eV that the coupling takes from the gap in r²SCAN on this structure."], "on_the_method": {"known_error": "In our tests on ten ionic halides to which it gave 4 to 6 eV, HSE06 was 1.1 to 2.6 eV narrower than the measured band gap."}}, "run_times": {"this_property": ["HSE06 single point with band energies (20 atoms, 12 k-points, bands at 7 k-points): 25 s on 32 vCPUs (Intel Xeon).", "r²SCAN single point (20 atoms, 24 k-points): 15 s on 4 vCPUs (Intel Xeon).", "r²SCAN single point (20 atoms, 72 k-points): 24 s on 16 vCPUs (Intel Xeon).", "r²SCAN single point with band energies, 2 runs (20 atoms, 24 k-points): 7 s (bands at 18 k-points) and 27 s (bands at 68 k-points) on 16 vCPUs.", "r²SCAN+SOC single point with band energies (20 atoms, 24 k-points, with a search for the band edges over many further k-points): 18 s on 16 vCPUs (AMD EPYC).", "Together these used 35 vCPU-minutes.", "Of these, the runs added for a study of the band edges with spin–orbit coupling (methods run: r²SCAN, r²SCAN+SOC) used 21 vCPU-minutes.", "A calculation may also rest on runs that weren't added for it."]}}